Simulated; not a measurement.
{"property": "capture of carriers at a defect's level", "host": "diamond", "formula": "C", "space_group": "Fd-3m", "defect": "S on a site of C next to S on a site of C", "symbol": "S_C–S_C", "level": "(+2/+1)", "series": ["Capture at the levels of S_C–S_C in diamond", "Capture at the (+2/+1) level of S_C in diamond, alone and with a neighbouring defect"], "method": "Every value is calculated by DFT, and not measured, in our plane-wave PAW DFT code. Each is under its method's name: the screened hybrid HSE06; DD-r²SCAN, which is r²SCAN with a share of 1/ε∞ = 0.173 of unscreened exact exchange; the middle-range hybrid HISS; or plain r²SCAN, whose gap is too narrow. The cell has 216 sites, on r²SCAN's lattice, with a shifted 2×2×2 k-mesh and smooth cutoffs centred on 390 eV (HSE06, DD-r²SCAN, HISS and r²SCAN). Each charge's start came from a search of many sites, shapes and spins in r²SCAN and HSE06, on an earlier build. HSE06 relaxed those starts. To find two states that a downhill path joins, one charge's structure is then given the other charge and relaxed. Each method relaxed both states at those spins, and followed each along the line through the minima, with closed shells kept unpolarised. Lower electronic states were searched for at both minima's structures, and not at the other points. The points take a looser SCF tolerance than the default, which moved a test's energy by under 0.2 meV. Where the carrier leaves its orbital on the defect, the difference of the two curves is extended as a straight line. Levels have Kumagai and Oba's correction (Phys. Rev. B 89, 195205), and count from that method's own band edges. Cross-sections follow Alkauskas, Yan and Van de Walle (Phys. Rev. B 90, 075202), on each method's anharmonic curves. All take HSE06's electron–phonon coupling with the bands within 26 meV of the edge, uncorrected for the cell's charge, and a point charge's Sommerfeld factor at HSE06's harmonic mean mass. That analysis is by our own code. There is no spin–orbit coupling, dispersion term, vibrational entropy or narrowing of the gap by vibrations.", "lab_check": {"result": "This kind missed most of the marks that were set before it was compared with measurements. Only its levels passed. The figures are HSE06's, mostly for Si, Ge and GaN, and no gate oxide or silicon nitride was checked.", "levels": "Passed in HSE06 and DD-r²SCAN, and missed in the other two. 55 of 57 were found, and missed by 0.13 eV on average (10% of the gap), and by up to 0.67. DD-r²SCAN's missed by 0.13, HISS's by 0.18 and r²SCAN's by 0.28. Differences within a host missed by 0.14 eV, which is 90% of their mean size, though those over 0.2 eV had the right sign in 93% of pairs. The only three in oxides (Ga₂O₃ and ZnO) were all about 0.4 eV too shallow (34 to 71% of their depth). HSE06's gaps of GaN and AlN are 8% too narrow, and the other hybrids' 5 to 16% too wide. Oxides' gaps may be further off.", "relaxation_energies": "Missed. 20 were too large by 0.17 eV on average (53% of the measured mean), as an offset and not a factor, and the other hybrids' were larger still. In GaN about 0.07 eV of that comes from how the measured ones are defined. Changes within a host were good to 28%, and those over 0.1 eV had the right sign in 96% of pairs. Ten phonon energies were 37% too low, largely as they leave out the ions beyond the cell.", "light": "Missed. All 16 energies were too low, by 0.45 eV on average (17%; DD-r²SCAN's missed by 12% and HISS's by 11%) and by up to 1.3 in ZnO, though changes over 0.2 eV within a host all had the right sign. Ten widths in GaN were within 11% on average, but their order was unreliable.", "cross_sections": "Missed badly. 30 of 44 got a value. The 16 that release under three times their relaxation energy were off by a median factor of 10, and by up to 10⁵. The other 14 were off by a median factor of about 6,000, and by up to 10¹⁰ or more, nearly all too low, as were all 7 at attractive centres.", "barriers": "Missed. The cross-sections' own had a value for only 11, which missed by 0.02 eV on average, or as much as their size. Of the 16 classical barriers on the curves, 8 were under 0.1 eV, and the rest were 0.12 to 2.3 eV. So a high barrier or a small cross-section here doesn't show that the real capture is slow."}, "known_error": "A random sample, of 69 levels of 25 defects, was repeated in HSE06 in a cell about twice as large, at one k-point. In gaps over 2 eV the levels moved by 0.3% of the gap on average, the relaxation energies by 1.5% of their mean and the barriers by 5% of theirs. In narrower gaps those were 1.3%, 7% and 27%, the last mostly in a few cases. Cross-sections typically moved under twofold, but at worst by over 10⁵ (in Ge). By the later, fuller set of those repeats, about one in nine distances between the minima, and one in seven Huang–Rhys factors, moved by 10% or more. Searching 26 crossings in all coordinates changed their barriers by about 20% of their mean, and lowered 5 by over 0.1 eV. In a small cell, VASP's HSE06 repeated 172 sums of the two relaxation energies to 0.3% of their mean in the wider gaps, and to 0.5% in the narrower. In one more it ended in another electronic state, and was 55% higher. A barrier that rests on an extended curve is rough. Searching 61 defects again, with three times the random moves, found a lower state at 7 of their 183 stable charges (4%).", "definitions": "Q is the mass-weighted distance along the straight line from the higher charge's minimum (x = 0) to the lower's (x = 1). A charge's relaxation energy is its energy at the other's structure above its own minimum. Its phonon energy is from the cell's curvature along Q about that minimum, and its Huang–Rhys factor counts the phonons in its relaxation. A barrier on the curves is the least classical energy at which the two states meet, with the carrier at its band's edge. Tunnelling or a crossing off the line can make a real activation energy far lower, and a repulsive centre's field adds to it. Marcus's is (released − λ)²/4λ, for the mean relaxation energy λ, where the two are within twofold. A capture is inverted if it releases more than the final charge's relaxation energy. Light's energies are vertical ones, between the level and that band's edge. They're given where they lie in the gap and both charges keep the carrier on the defect, and don't show that it glows. A width is at half height, for a Gaussian. It takes one vibration along the line for all those in the cell, and so is narrower than they would give wherever soft and stiff ones both take part. A cross-section is for direct capture by many phonons alone, into one final structure, and is the coefficient over √(3kT/m), with the density-of-states mass. It leaves out capture through excited or hydrogen-like states, other vibrations, Auger capture and light, so a real one can be far larger. The carrier is taken to be in its band, though many oxides trap holes by themselves. A host's atom between the sites, with an empty site beside it, has sometimes just swung aside by about 1 Å, with its bonds whole. A small v is a vacancy.", "notes_with_values_in_HSE06_unless_they_name_another_method": ["Some of these results are doubtful; see the notes after them."], "band_gap_eV": {"HSE06": 5.29, "DD-r²SCAN": 5.59, "HISS": 6.02, "r²SCAN": 4.36}, "level_above_valence_band_eV": {"HSE06": 2.95, "DD-r²SCAN": 3.05, "HISS": 3.48, "r²SCAN": 2.29}, "distance_between_the_minima_u½Å": {"HSE06": 1.24, "DD-r²SCAN": 1.16, "HISS": 1.36, "r²SCAN": 1.12}, "longest_move_of_an_atom_Å": {"HSE06": 0.14, "DD-r²SCAN": 0.13, "HISS": 0.16, "r²SCAN": 0.13}, "states": [{"charge": 2, "net_spin_μB": 0, "structure_in_HSE06": "One S lies 0.56 Å from a 4-fold site of C, with 3 C at 1.66 Å and 1 S at 2.24 Å. One S lies on a 4-fold site of C, with 3 C at 1.68 Å and 1 S at 2.24 Å. Those two atoms are 2.24 Å apart.", "relaxation_energy_eV": {"HSE06": 0.28, "DD-r²SCAN": 0.27, "HISS": 0.3, "r²SCAN": 0.24}, "phonon_energy_meV": {"HSE06": 45, "DD-r²SCAN": 46, "HISS": 44, "r²SCAN": 45}, "Huang_Rhys_factor": {"HSE06": 6.4, "DD-r²SCAN": 6.0, "HISS": 6.9, "r²SCAN": 5.4}}, {"charge": 1, "net_spin_μB": 1, "structure_in_HSE06": "One S lies 0.43 Å from a 4-fold site of C, with 3 C at 1.69 Å and 1 S at 2.25 Å. One S lies on a 4-fold site of C, with 3 C at 1.69 Å and 1 S at 2.25 Å. Those two atoms are 2.25 Å apart.", "relaxation_energy_eV": {"HSE06": 0.27, "DD-r²SCAN": 0.27, "HISS": 0.3, "r²SCAN": 0.24}, "phonon_energy_meV": {"HSE06": 36, "DD-r²SCAN": 40, "HISS": 33, "r²SCAN": 38}, "Huang_Rhys_factor": {"HSE06": 7.4, "DD-r²SCAN": 6.9, "HISS": 9.2, "r²SCAN": 6.3}}], "electron_capture": {"reaction": "S_C–S_C(+2) + e⁻ → S_C–S_C(+1)", "centre": "attractive", "energy_released_eV": {"HSE06": 2.35, "DD-r²SCAN": 2.54, "HISS": 2.54, "r²SCAN": 2.07}, "barrier_rests_on_an_extended_curve_in": "HSE06, DD-r²SCAN, HISS and r²SCAN", "barrier_on_the_curves_eV": {"HSE06": "over 2.5", "DD-r²SCAN": "over 2.5", "HISS": "over 2.5", "r²SCAN": "over 2.5"}, "Marcus's_barrier_eV": {"HSE06": "over 2.5", "DD-r²SCAN": "over 2.5", "HISS": "over 2.5", "r²SCAN": "over 2.5"}, "emitted_light_eV": {"HSE06": 2.08, "DD-r²SCAN": 2.27, "HISS": 2.24, "r²SCAN": 1.83}, "its_width_at_0_K_eV": {"HSE06": 0.22, "DD-r²SCAN": 0.24, "HISS": 0.23, "r²SCAN": 0.22}, "absorbed_light_that_frees_the_carrier_eV": {"HSE06": 2.63, "DD-r²SCAN": 2.82, "HISS": 2.84, "r²SCAN": 2.31}, "doubts_on_the_cross_section": "In HSE06 the capture releases over three times its relaxation energy, where one vibration gives far too little, and other routes usually take over. An attractive centre often captures much faster through its hydrogen-like states.", "direct_multiphonon_cross_section_at_300_K_cm²": {"HSE06": "under 1e-24", "DD-r²SCAN": "under 1e-24", "HISS": "under 1e-24", "r²SCAN": "under 1e-24"}, "in_HSE06": {"coupling_eV_per_u½Å": 0.028, "coupling_taken_at": "S_C–S_C(+1)", "Sommerfeld_factor_at_300_K": 34.0}}, "hole_capture": {"reaction": "S_C–S_C(+1) + h⁺ → S_C–S_C(+2)", "centre": "repulsive", "energy_released_eV": {"HSE06": 2.95, "DD-r²SCAN": 3.05, "HISS": 3.48, "r²SCAN": 2.29}, "barrier_on_the_curves_eV": {"HSE06": "not found, as the level stops moving", "DD-r²SCAN": "not found, as the level stops moving", "HISS": "not found, as the level stops moving", "r²SCAN": "not found, as the level stops moving"}, "Marcus's_barrier_eV": {"HSE06": "over 2.5", "DD-r²SCAN": "over 2.5", "HISS": "over 2.5", "r²SCAN": "over 2.5"}, "emitted_light_eV": {"HSE06": 2.66, "DD-r²SCAN": 2.77, "HISS": 3.18, "r²SCAN": 2.04}, "its_width_at_0_K_eV": {"HSE06": 0.22, "DD-r²SCAN": 0.22, "HISS": 0.21, "r²SCAN": 0.21}, "absorbed_light_that_frees_the_carrier_eV": {"HSE06": 3.22, "DD-r²SCAN": 3.32, "HISS": 3.78, "r²SCAN": 2.52}, "no_cross_section": "The curves give none."}, "agreement_between_methods": {"the_level_lies": {"in the gap's upper half": "HSE06, DD-r²SCAN, HISS and r²SCAN"}, "the_electron's_capture_is": {"inverted": "HSE06, DD-r²SCAN, HISS and r²SCAN"}, "the_hole's_capture_is": {"inverted": "HSE06, DD-r²SCAN, HISS and r²SCAN"}, "range_of_λ_among_the_hybrids_as_percent_of_its_mean": 10}, "atoms_in_HSE06": {"orbital_that_takes_the_carrier": "By Löwdin's projections at x = 0.5 and one k-point, which can make like atoms differ, it has 16% on S1 (mostly s), 15% on S2 (mostly s), 8% on C3 (mostly p), 8% on C1 (mostly p), 8% on C2 (mostly p) and 6% on C6 (mostly p), and 6% on the half of the atoms that is furthest from the defect.", "bonds_and_near_distances_that_change_most_Å_from_+2_to_+1": ["C7–S1 2.193 → 2.265", "C9–S1 2.193 → 2.265", "C8–S1 2.193 → 2.265", "C2–S1 1.662 → 1.688", "C3–S1 1.662 → 1.688", "C1–S1 1.662 → 1.688"], "columns": "atom | place at x = 0, in Å from the defect's middle | move to x = 1, in Å | moments at x = 0 and 1, in μB", "nearest_atoms": ["S1 | 0.65 0.65 0.65 | -0.08 -0.08 -0.08 | 0.00 0.10", "S2 | -0.65 -0.65 -0.65 | -0.08 -0.08 -0.08 | 0.00 0.17", "C1 | 1.33 1.33 -0.70 | 0.00 0.00 -0.02 | 0.00 0.06", "C2 | 1.33 -0.70 1.33 | 0.00 -0.02 0.00 | 0.00 0.06", "C3 | -0.70 1.33 1.33 | -0.02 0.00 0.00 | 0.00 0.06", "C4 | -1.58 -1.58 0.40 | 0.00 0.00 0.06 | 0.00 0.06", "C5 | -1.58 0.40 -1.58 | 0.00 0.06 0.00 | 0.00 0.06", "C6 | 0.40 -1.58 -1.58 | 0.06 0.00 0.00 | 0.00 0.06", "C7 | 2.18 2.18 0.30 | -0.02 -0.02 -0.01 | 0.00 0.01", "C8 | 0.30 2.18 2.18 | -0.01 -0.02 -0.02 | 0.00 0.01", "C9 | 2.18 0.30 2.18 | -0.02 -0.01 -0.02 | 0.00 0.01"]}, "curves_in_HSE06": {"columns": "x | Q in u½Å | the cell's energy in eV above its own minimum, of S_C–S_C(+2) | of S_C–S_C(+1). Brackets mark a point that the curve leaves out, as one charge's electrons are changing their state there or before it, and a dash one that wasn't obtained.", "points": ["-2.33 | -2.89 | 2.605 | –", "-1.75 | -2.17 | 1.412 | –", "-1.19 | -1.48 | 0.622 | –", "-0.64 | -0.80 | 0.170 | (0.520)", "0.00 | 0.00 | 0.000 | 0.271", "0.25 | 0.31 | 0.022 | 0.151", "0.50 | 0.62 | 0.081 | 0.067", "0.75 | 0.93 | 0.172 | 0.016", "1.00 | 1.24 | 0.285 | 0.000", "1.73 | 2.15 | 0.690 | 0.107", "2.81 | 3.49 | (1.501) | 0.696", "3.40 | 4.23 | (2.229) | 1.490", "3.94 | 4.90 | – | 2.613"]}, "host_crystal": {"primitive_cell_Å": ["0.0000 1.7799 -1.7799", "-1.7799 -1.7799 0.0000", "0.0000 1.7799 1.7799"], "supercell_matrix": [[-3, 0, 3], [-3, 0, -3], [-3, -6, -3]], "nearest_image_Å": 10.7, "means_over_directions_in_r²SCAN": {"optical_permittivity": 5.78, "static_permittivity": 5.78}, "masses_of_one_band_and_valley_in_HSE06": {"electron": {"density_of_states": 0.48, "harmonic_mean": 0.37}, "hole": {"density_of_states": 0.61, "harmonic_mean": 0.33}}}, "notes_on_the_results": {"notes_with_values_in_HSE06_unless_they_name_another_method": ["This S_C–S_C(+1) lies 0.04 eV above the lowest that was found at that charge. The level between the two charges' lowest states is at 2.90 eV from the valence band's edge.", "In HSE06, DD-r²SCAN, HISS and r²SCAN the level stops moving along the line before it reaches the valence band. An excited state, which an extended curve may follow, or other motions could still take it there, so this doesn't show that holes are captured slowly."]}, "run_times": ["HSE06 relaxation and search for lower electronic states in our DFT code, 3 runs (216 atoms): 27 to 39 s each on one H100.", "HSE06 in our DFT code: both charges' relaxations, the points of both curves, and the searches for lower electronic states (216 atoms): 195 s on one H100.", "HSE06 relaxation of the perfect supercell, and band edges in the primitive cell, in our DFT code (216 atoms): 9 s on one H200.", "HSE06 electron–phonon couplings with the band edges in our DFT code (216 atoms): 115 s on one H100.", "DD-r²SCAN in our DFT code: both charges' relaxations, the points of both curves, and the searches for lower electronic states (216 atoms): 199 s on one H100.", "DD-r²SCAN relaxation of the perfect supercell, and band edges in the primitive cell, in our DFT code (216 atoms): 15 s on one H200.", "HISS in our DFT code: both charges' relaxations, the points of both curves, and the searches for lower electronic states (216 atoms): 237 s on one H100.", "HISS relaxation of the perfect supercell, and band edges in the primitive cell, in our DFT code (216 atoms): 27 s on one H200.", "r²SCAN in our DFT code: both charges' relaxations, the points of both curves, and the searches for lower electronic states (216 atoms): 797 s on 32 vCPUs (Intel Xeon 6975P-C).", "r²SCAN relaxation of the perfect supercell, and band edges in the primitive cell, in our DFT code (216 atoms): 27 s on 32 vCPUs (Intel Xeon)."]}